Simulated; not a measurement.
{"material": "amorphous In₈₁Zn₁₉ oxide", "family": "amorphous oxide semiconductors", "design": {"base": "In", "second": "Zn", "second_percent": 19, "third": null, "third_percent": 0, "fourth": null, "fourth_percent": 0}, "nominal_atomic_percent": {"In": 33.68, "O": 58.42, "Zn": 7.9}, "method": "The learned potential PET-MAD-S 1.6 cooled 6 melts of about 101 atoms (starting temperature 3100 to 3300 K) at 68 to 210 K/ps, with its pressure corrected to DFT's, to 45% of their starting temperature, and then to 300 K in a few ps. r²SCAN+rVV10 then relaxed each glass's atoms and volume at 0 K. Springs kept the hot anions from pairing. So fast a quench leaves more disorder than a real glass has, and the composition may really crystallise or unmix. VASP then calculated the cells in r²SCAN+rVV10 at one k-point, without spin. A cell counts as relaxed if no force is over 0.15 eV/Å. A learned potential proposes how the ions follow a strain or a field, and directions in which it slides are pinned. That can leave one cell's modulus a fifth too high. The moduli are Voigt's averages, an upper bound. Neighbours are counted within 1.32 times the cation's usual distance to its three nearest anions, and their means are over the cations. The mean bond length averages each kind of bond's median. The formation energy is from the elements' crystals and molecules, whose runs had their own cutoff and k-meshes, with no correction. The electrons' responses are plain r²SCAN's. ε∞ is from our DFT code, by perturbation theory on a 3×3×3 mesh, with the cells as VASP had relaxed them. The ions' part of κ is VASP's, with Born charges from a finite field at one k-point. The spectrum is VASP's, of independent electrons on a 3×3×3 mesh, with the empty bands raised by HSE06's shift. Tauc's line is fitted where α is 30,000 to 200,000 per cm, and no gap is given where it ends well below the cells' lowest transitions. The index is at 633 nm, from our DFT code's ε∞, with that spectrum's dispersion.", "check_against_measurements": {"summary": "Against measurements on dense films and bulk glasses of oxides and oxynitrides, this method's mean error, and its root-mean-square error in a change, were: density 1% low and 5% (45 cases); Young's modulus 18% low and 21% (29 cases); index 1% high and 3% (34 cases); dielectric constant κ 3% low and 37% (76 cases); Tauc gap 13% low and 23% (31 cases, and 1 with no value). Over amorphous materials of all sorts, they were 1% high and 2% for 50 bond lengths, and 1% high and 13% for 53 coordination numbers. No formation energy or thermal conductivity was compared. Those cases had ε∞ from VASP's finite field at one k-point, so the index and κ with our DFT code's ε∞ haven't been compared with measurements.", "properties": {"density": {"bar": "met", "least_change_taken_as_resolved": "12%"}, "Young's modulus": {"bar": "missed, with an error in a change of 21% (23% among films), against a bar of 11% and 64% for predicting no change", "least_change_taken_as_resolved": "26%"}, "refractive index": {"bar": "missed, with an error in a change of 4.1% among films, against a bar of 3.5% and 19% for predicting no change", "least_change_taken_as_resolved": "7%"}, "dielectric constant κ": {"bar": "missed, with an error in a change of 37% (45% among films), against a bar of 15% and 90% for predicting no change", "least_change_taken_as_resolved": "57%"}, "mean bond length": {"bar": "missed, with an error in a change of 2.7% among films, against a bar of 2% and 22% for predicting no change", "least_change_taken_as_resolved": "4%"}, "mean coordination number": {"bar": "missed, with an error in a change of 13% (15% among films), against a bar of 10% and 69% for predicting no change", "least_change_taken_as_resolved": "17%"}}}, "density_g_per_cm3": {"mean": 6.741, "standard_error": 0.045, "cells": 6}, "youngs_modulus_gpa": {"mean": 110.844, "standard_error": 3.157, "cells": 6}, "refractive_index": {"mean": 2.227, "standard_error": 0.005, "cells": 4}, "static_dielectric_constant": {"mean": 16.086, "standard_error": 0.507, "cells": 4}, "mean_coordination": {"mean": 5.389, "standard_error": 0.039, "cells": 6}, "mean_bond_length_angstrom": {"mean": 2.139, "standard_error": 0.003, "cells": 6}, "formation_energy_ev_per_atom": {"mean": -1.743, "standard_error": 0.008, "cells": 6}, "reuss_lower_bound_on_youngs_modulus_gpa": 99.913, "neighbours": {"In": {"O": {"number": 5.657, "median_distance_angstrom": 2.163}}, "O": {"In": {"number": 3.26, "median_distance_angstrom": 2.163}, "Zn": {"number": 0.576, "median_distance_angstrom": 2.0}}, "Zn": {"O": {"number": 4.25, "median_distance_angstrom": 2.0}}}, "notes_on_the_results": {"remarks": ["3 of the 6 melts showed Bragg peaks at first, and ended amorphous only when cooled again, faster.", "HSE06's highest filled and lowest empty levels at Γ, which may be a defect's, lie 1.86, 1.65, 2.13, 1.90 eV apart in the cells. It puts the six levels on each side of the gap 1.10 eV further apart, on average, than r²SCAN does.", "No Tauc gap is given, since the fitted line ends below the cells' lowest transitions.", "The cells' own indices are 2.223, 2.228, 2.216, 2.241, and those cells' mean density is 6.757 g/cm³.", "These cells' mean spectrum absorbs at the index's wavelength (α is about 2,000 cm⁻¹), so that figure is the real part."]}, "run_times": ["melt and quench on the learned potential PET-MAD-S 1.6, 3 runs (101 atoms): 2,633 to 3,826 s each on 16 vCPUs (Intel Xeon).", "r²SCAN response to a field in our DFT code, 4 runs (101 atoms): 28 to 34 s each on one H100."]}